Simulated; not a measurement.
{"formula": "SiC", "space_group": "P6_3mc", "property": "pair of antisites", "of": {"defect": "C and Si on each other's sites", "charge": 0}, "method": {"name": "r²SCAN supercell, relaxed in a fixed cell", "program": "dft", "known_error": "It wasn't checked against measurement; in seven tests a larger cell changed it by up to 0.34 eV, and may change it by more where the two atoms aren't neighbours or leave their sites."}, "notes": ["Two nearby atoms of unlike elements, from among C and Si, were exchanged in a supercell of 108 atoms that repeats every 9.2 Å, and all atoms were relaxed in the fixed cell.", "Only the neutral defect was calculated, though in a crystal with a gap a charged one may cost less.", "An element's sites are numbered in the order in which the structure lists them.", "The remaining notes are on the crystal's structure and ground state.", "The gap in r²SCAN is typically 20 to 30% too narrow, by our tests."], "caution": "The crystal's structure or ground state is in some doubt; see the notes after the results.", "values": {"energy_to_exchange_two_nearby_atoms_eV": 6.03}, "structure": {"cell": {"a": 3.079, "c": 15.106}, "sites": [["Si", "2a", 0, 0, 0], ["Si", "2b", "1/3", "2/3", 0.1668], ["Si", "2b", "1/3", "2/3", 0.8333], ["C", "2a", 0, 0, 0.3746], ["C", "2b", "1/3", "2/3", 0.0418], ["C", "2b", "1/3", "2/3", 0.7083]], "relaxed_in": "r²SCAN", "starting_structure": "a measured one from the Crystallography Open Database"}, "ground_state": {"method": "r²SCAN", "program": "dft", "energy_above_hull_meV_per_atom": 0, "magnetic_order": "none"}, "notes_on_the_results": {"notes": ["The cheapest pair is C1–Si3 (1.88 Å), whose exchange takes 6.03 eV.", "The mean distance to the atoms that were nearest to each site goes from 1.89 to 2.10 Å with Si on C1's site and from 1.89 to 1.71 Å with C on Si3's site.", "The crystal's gap in r²SCAN is 2.39 eV, and the swap leaves 2.0 electrons in it, about 0.4 eV above the valence band (from 0.1 to 0.7 eV in this cell). Further filled levels lie up to about 0.1 eV above the valence band.", "A learned potential (PET-OMat) gave DFT its first guesses, and found no other low minimum by pushing the atoms around this pair, leaving aside any in which it goes back. Also relaxed: C3–Si2 (1.88 Å), 0.06 eV higher; C2–Si1 (1.89 Å), 0.07 eV higher; C2–Si2 (1.89 Å), 0.24 eV higher; C3–Si3 (1.89 Å), 0.30 eV higher; C1–Si1 (1.89 Å), 0.36 eV higher. Further pairs were relaxed only with that potential, which puts C1–Si2 (3.61 Å), C3–Si1 (3.61 Å) and C2–Si3 (3.15 Å) higher, though it can misrank them. The relaxation kept any symmetry that the pair has, which may be all that stops its atoms from going back.", "The remaining notes are on the crystal's structure and ground state.", "One structure of this formula that might lie lower, SiC (a second form in space group R3m, with 98 atoms in its primitive cell), went uncalculated, so the energy above the hull may be too low."]}, "run_times": {"this_property": ["The learned potential PET-OMat, relaxations of a supercell with an antisite pair (108 atoms, 9 defect positions): 45 s on 16 vCPUs (AMD EPYC).", "r²SCAN relaxation in a fixed cell, 7 runs (108 atoms, 2×2×2 k-mesh): from 64 s to 2.2 min (both of those: 4 steps) on 16 vCPUs (Intel Xeon), summing to 12 min.", "r²SCAN single point, 15 runs (108 atoms): from 32 s (18 k-points) to 2.0 min (2×2×2 k-mesh, spin-polarised) on 16 vCPUs, summing to 19 min.", "r²SCAN single point, 2 runs (12 atoms): 4 s (162 k-points) and 4 s (72 k-points) on 4 vCPUs (Intel Xeon).", "Together these used 8.4 vCPU-hours.", "Its runs, timed or not, include those on the perfect crystal."]}}